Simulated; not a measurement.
{"fragment": "Si2Cl6", "formula": "Si2Cl6", "covered_by": "iPr-amd*, 2 in the cell, or 1.3 a nm²", "abbreviations": {"iPr-amd": "N,N'-diisopropylacetamidinate, C8H17N2"}, "face": "NiSi(111)", "about": "Part of a network of reactions for the thermal atomic layer deposition of NiSi on itself. The slab was cut from the crystal at rev-vdW-DF2's lattice (a = 5.156, b = 3.364, c = 5.600 Å), and is 8.2 Å thick, with its lowest 57% of atoms held and Ni and Si outermost. In rev-vdW-DF2 it had the lowest surface energy, by only 1 to 3%, of 39 endings of 9 low-index faces that aren't polar, each in its smallest cell, at chemical potentials midway between those of the film's equilibria with its two neighbouring solids. In rev-vdW-DF2's tests of this slab with Cl, CO and an adatom, a finer k-mesh than the energies' moved an energy of adsorption by up to 0.01 eV (0.8%), a wider cell (where the site was the same) by 0.009 eV (0.7%), and more held layers by 0.03 eV (2.3%), where the percentages are of those energies' mean size.", "method": "Plane-wave PAW DFT in our DFT code. rev-vdW-DF2 made the structures and vibrations, from starts that learned potentials proposed, and r²SCAN+rVV10, optB88-vdW and RPBE are single points on those structures. optB88-vdW is close kin to rev-vdW-DF2, so their agreement shows little. RPBE has no dispersion, so it binds large fragments too weakly, to the slab and to each other. A star marks what is adsorbed. Energies are electronic, with no zero-point energy unless they say so. PET-MAD ran with D3 dispersion. The slab is Ni56Si64, with its lowest 68 atoms held, in a cell of 1.54 nm² by 30 Å, with a dipole correction. Its k-mesh is 2×2 shifted for structures and 3×3 shifted for energies, which are extrapolated from a Gaussian smearing of 0.2 eV. Each energy had a search for lower electronic states. rev-vdW-DF2's also tested for a magnet, and the other methods have spin only where it found one. In a bond or a structure the slab's atoms are marked (s) and the layer's (l), and z is from the slab's highest atom under the layer alone. Atoms count as bonded within 1.22 times the sum of their covalent radii plus 0.1 Å, and hollows of different stacking aren't told apart. Wavenumbers are with the slab held still, so by the reduced mass the stretch of a bond to one of its atoms is too low, by up to about half where that atom is much the lighter. The layer is held still too, so the stretch of a heavy atom's bond to one of its light atoms can be several times too low. The layer's copies are spectators, and whatever the equation names is added to them. Every structure has that same count, which stay whole on the slab but are arranged anew, and its energy is taken against the layer alone, as its own search arranged it, which needn't be the lowest way. What is added can squeeze the spectators into the rest of a small cell, which can cost more than on a wide face at this coverage. Only a metal atom that is added, bare or in a complex, may bond to spectators, and not if one of its ligands is their like. Any other bond to one counts as another species, and so as another step. Whether such a layer would form, or last at a process's temperature, isn't tested here.", "the_layer_alone_in_rev-vdW-DF2": {"copies_by_their_bonds": {"N to 1 Ni; N to 1 Si": 2}}, "known_errors": ["Against 9 binding energies of H, O and small molecules on Ru, Rh and Ir, derived from measurements, the mean absolute error was 0.33 eV (29% of the mean size) in rev-vdW-DF2, 0.49 (43%) in r²SCAN+rVV10, 0.33 (29%) in optB88-vdW and 0.29 (25%) in RPBE. In rev-vdW-DF2, all of them were too strong. RPBE's error is mostly that of NH₃ and two alkanes, which it binds too weakly or not at all. In rev-vdW-DF2, 7 differences between them of over 0.2 eV (0.61 on average) were 25% off, and 100% had the right sign. So rev-vdW-DF2 missed our pass mark (0.2 eV and 25%, with differences under 50% off and 85% right in sign). Trends between faces are barely tested. No measured case had a halogen, a precursor or a large ligand, or was on Mo or a compound.", "That check is of clean faces. Among spectators only two values were checked, water's binding among O on Ru and CO's barrier to burning among O on Rh (with 0.44 of a layer, against the measured 0.5), and the mean absolute error was 0.18 eV (20% of the mean size) in rev-vdW-DF2, 0.33 (37%) in r²SCAN+rVV10, 0.18 (21%) in optB88-vdW and 0.27 (30%) in RPBE. These are too few for a pass.", "A lower arrangement may exist. A fragment that is no step's reactant has seldom had such a start.", "Of 161 random states and tops on covered faces, a search twice as long from another seed found one lower by over 0.1 eV for 29 (18%), by 1.12 eV at most, and only a higher one for 25. It found one for 1 of the 2 that had none.", "In 14 random cases with no spin in the narrower cells, VASP's r²SCAN+rVV10 gave the saddles' heights over their two ends within 0.008 eV of this program's on average (1.0% of their mean size), and 0.04 eV at worst."], "search": "The learned potential PET-MAD relaxed 56 starts, and then 32 changes to the lowest. The starts brought the free molecule down onto the layer or into a hole in it, or took its poses from the clean face, so a lower form may lie behind a barrier. Some were set aside, as a spectator broke up (1 start). Another learned potential relaxed the lowest again. DFT relaxed 4 of the proposed structures.", "reaction": "Si2Cl6(g) → Si2Cl6*", "its_energy_eV": {"covered": {"rev-vdW-DF2": -0.62, "r²SCAN+rVV10": -0.64, "optB88-vdW": -0.87, "RPBE": 0.29, "range": "1.16 eV, 192% of their mean size (0.25 eV without RPBE)", "signs": "differ, but only by RPBE's"}, "clean": {"rev-vdW-DF2": -0.54, "r²SCAN+rVV10": -0.58, "optB88-vdW": -0.71, "RPBE": 0.39}}, "rise_from_the_clean_face_eV": {"rev-vdW-DF2": -0.08, "r²SCAN+rVV10": -0.06, "optB88-vdW": -0.16, "RPBE": -0.11, "range": "0.10 eV, 98% of their mean size (0.10 eV without RPBE)", "signs": "agree"}, "in_rev-vdW-DF2": {"bonded": "it lies clear of the slab", "bonded_on_the_clean_face": "no bond to the slab", "bonds_to_the_slab_Å": "none, and the nearest contact is 3.68 Å", "own_bonds_Å": {"Cl1–Si2": 2.05, "Si2–Cl3": 2.05, "Si2–Cl4": 2.05, "Si2–Si5": 2.34, "Si5–Cl6": 2.06, "Si5–Cl7": 2.04, "Si5–Cl8": 2.05}, "bader_charge_e": -0.04, "bader_charges_e": {"Cl1": -0.72, "Si2": 2.11, "Cl3": -0.72, "Cl4": -0.72, "Si5": 2.17, "Cl6": -0.72, "Cl7": -0.73, "Cl8": -0.72}, "work_function_eV": {"the_layer_alone": 3.34, "with_it": 3.52}, "wavenumbers_cm-1": "15 19 24 27 29 35 41 62 65 117 117 123 165 165 196 197 227 328 429 556 564 566 579 591", "to_the_nearest_spectators_Å": ["Cl3–H(l) 3.08", "Cl4–H(l) 3.10"], "structure_Å": "Cl1 0.00 0.00 8.22; Si2 -0.12 0.30 6.20; Cl3 -1.43 1.84 5.83; Cl4 1.73 0.80 5.47; Si5 -0.86 -1.65 5.13; Cl6 0.29 -3.21 5.82; Cl7 -0.65 -1.45 3.11; Cl8 -2.82 -2.00 5.62; H(l) -3.69 1.06 3.88; H(l) 0.37 2.65 3.39"}, "notes": ["Some of the clean face's values are from a cell of another width."], "run_times": ["a search for a fragment's layers with the learned potential PET-MAD (228 atoms): 4,192 s on 16 vCPUs (AMD EPYC).", "anneals by molecular dynamics, and relaxations with a learned potential, and not DFT (174 atoms): 88 s on one shared H100.", "relaxations with a learned potential, and not DFT, 2 runs (174 to 182 atoms): 2 to 3 s each on one shared H100.", "rev-vdW-DF2 relaxation of a slab in our DFT code, 8 runs (174 to 182 atoms): 318 to 1,828 s each on 16 vCPUs (AMD EPYC, Intel Xeon).", "rev-vdW-DF2 single point on a slab in our DFT code, with a search for lower electronic states, 4 runs (174 to 182 atoms): 58 to 2,503 s each on 16 vCPUs (AMD EPYC, Intel Xeon).", "a search for a fragment's poses with the learned potential PET-MAD (128 atoms): 609 s on 16 vCPUs (AMD EPYC).", "a search for a fragment's poses among spectators with the learned potential PET-MAD (182 atoms): 914 s on 16 vCPUs (AMD EPYC).", "r²SCAN+rVV10 single point on a slab in our DFT code, with a search for lower electronic states, 2 runs (174 to 182 atoms): 544 to 1,356 s each on 16 vCPUs (AMD EPYC, Intel Xeon).", "optB88-vdW single point on a slab in our DFT code, with a search for lower electronic states, 2 runs (174 to 182 atoms): 170 to 210 s each on 16 vCPUs (Intel Xeon).", "RPBE single point on a slab in our DFT code, with a search for lower electronic states, 2 runs (174 to 182 atoms): 100 to 114 s each on 16 vCPUs (AMD EPYC, Intel Xeon).", "rev-vdW-DF2 force constants of an adsorbate by finite differences in our DFT code, 2 runs (182 atoms): 848 to 3,120 s each on 16 vCPUs (AMD EPYC, Intel Xeon)."]}